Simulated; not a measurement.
{"formula": "Mg2Pt3Ga2", "space_group": "R-3m", "property": "relaxed structure and formation energy", "method": {"name": "r²SCAN", "program": "our DFT code", "known_error": "On alloys and other crystals with few anions or none in our tests, it missed measured formation enthalpies by 0.05 eV per atom and volumes by 1.5% on average. Its competing phases and elements may have used any of our builds. Put on one zero, their energies agreed within 0.13 meV per atom in nine of ten, but about one magnetic run in fifty ended in another state."}, "notes": ["A learned potential took the relaxation's first steps, and DFT finished it. No distortion of lower symmetry was looked for, except any that an order of spins or orbitals brings, so the crystal may be unstable against one.", "The values with spin–orbit coupling rest on a further run, with no atom moved. All the others leave it out. In our tests on six compounds, our DFT code and VASP differed by 0.01 eV per atom on average in the coupling's effect on the formation energy.", "The hull is built from a list of measured and predicted phases of these elements, in the same method. Most of those were relaxed by a learned potential and then loosely by DFT, which in a few left the potential's cell as it was.", "In our tests the cohesive energies of 22 transition metals missed by 0.4 eV per atom on average, and a compound carries its elements' errors in proportion.", "The states at the Fermi level are averaged over about 0.1 eV.", "A label such as Pt1 counts that element's sites, in the structure's order.", "The formation energy is relative to hcp Mg, fcc Pt and α-Ga.", "Our list of phases has no other structure of this formula, so none was compared."], "structure": {"cell": {"a": 4.323, "c": 21.264}, "sites": [["Mg", "6c", 0, 0, 0.1301], ["Pt", "3a", 0, 0, 0], ["Pt", "6c", 0, 0, 0.2597], ["Ga", "6c", 0, 0, 0.387]], "relaxed_in": "r²SCAN", "before_relaxation": {"source": "a calculated one from the Alexandria database", "space_group": "R-3m", "cell": {"a": 4.37, "c": 21.398}, "sites": [["Mg", "6c", 0, 0, 0.1304], ["Pt", "3a", 0, 0, 0], ["Pt", "6c", 0, 0, 0.2591], ["Ga", "6c", 0, 0, 0.3871]]}}, "values": {"formation_energy_eV_per_atom": -0.797, "energy_above_hull_meV_per_atom": 7, "cohesive_energy_eV_per_atom": 4.53, "band_gap_eV": 0.0, "states_at_fermi_level_per_eV_per_atom": 0.2, "unenhanced_sommerfeld_coefficient_mJ_per_K2_per_mol_of_atoms": 0.47, "density_g_per_cm3": 11.19, "volume_Å3_per_atom": 16.39, "magnetic_order": "none", "formation_energy_with_spin_orbit_eV_per_atom": -0.77, "band_gap_with_spin_orbit_eV": 0.0, "states_at_fermi_level_with_spin_orbit_per_eV_per_atom": 0.21, "dimensions_of_bonding": 3, "is_polar": false, "nearest_neighbours_Å": {"Pt–Ga": 2.53, "Mg–Pt": 2.76}, "neighbours": {"Mg": "5 Pt (1 at 2.76 and 4 at 2.77 Å), 3 Mg at 2.94 Å and 3 Ga at 2.98 Å", "Pt1": "6 Ga at 2.74 Å, 2 Mg at 2.77 Å and 6 Pt at 2.95 Å", "Pt2": "4 Ga (3 at 2.53 and 1 at 2.71 Å), 4 Mg (1 at 2.76 and 3 at 2.77 Å) and 3 Pt at 2.95 Å", "Ga": "7 Pt (3 at 2.53, 1 at 2.71 and 3 at 2.74 Å) and 3 Mg at 2.98 Å"}, "shortest_distances_of_other_pairs_Å": {"Ga–Ga": 3.38}, "lowest_mixture_of_other_formulas": [{"formula": "MgPtGa", "space_group": "Pnma", "share_of_atoms": 0.429, "formation_energy_eV_per_atom": -0.782, "structure_is_by_analogy": true}, {"formula": "Mg3Pt4Ga", "space_group": "I4/mmm", "share_of_atoms": 0.381, "formation_energy_eV_per_atom": -0.876, "structure_is_from": "Alexandria"}, {"formula": "PtGa", "space_group": "P6_3/mmc", "share_of_atoms": 0.191, "formation_energy_eV_per_atom": -0.708, "structure_is_from": "Alexandria"}], "energy_above_that_mixture_meV_per_atom": 7}, "notes_on_the_results": {"notes": ["The relaxed crystal is itself among the listed phases, one from Alexandria.", "No lower state came from starting with parallel spins."]}, "run_times": {"relaxation_and_ground_state": ["The learned potential PET-MAD, first guess at the structure, which DFT may not use (7 atoms): 15 s on 4 vCPUs (AMD EPYC).", "Our DFT code, r²SCAN single point, 5 runs (7 atoms): from 7 s (108 k-points, spin-polarised) to 11 s (864 k-points) on 4 vCPUs (AMD EPYC), summing to 44 s.", "Our DFT code, r²SCAN relaxation (7 atoms, 392 k-points, 6 steps): 16 s on 4 vCPUs (AMD EPYC).", "Our DFT code, r²SCAN single point with band energies (7 atoms, 500 k-points, bands at 213 k-points): 12 s on 4 vCPUs (AMD EPYC).", "Our DFT code, r²SCAN single point with density of states (7 atoms, 196 k-points, 1,568-point k-mesh for the density of states): 8 s on 4 vCPUs (AMD EPYC).", "Our DFT code, r²SCAN+SOC single point with density of states (7 atoms, 196 k-points, 1,568-point k-mesh for the density of states): 15 s on 16 vCPUs (AMD EPYC).", "Together these used 10 vCPU-minutes."]}}